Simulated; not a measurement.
{"formula": "C20H8Br2O2", "space_group": "P2_1/c", "property": "Bader charges", "method": {"name": "r²SCAN+rVV10, with Bader's analysis of the density", "program": "our DFT code", "known_error": "In our tests on over 100 crystals, our DFT code's and VASP's mean charges of an element differed by 0.01 e in the median, and by about 0.3 e at most, in perchlorates, where our DFT code's match a calculation with all the electrons."}, "notes": ["Sites are numbered by element in the order of the structure's list, and are given only where an element's atoms differ by 0.05 e or more.", "A Bader charge is not an oxidation state: in a salt it's usually smaller, and in an alloy it also counts how the atoms share the space.", "Our own script averages the atoms' charges, and gives any maximum of the density on a bond between two like atoms of a non-metal or metalloid to those atoms."], "caution": "The crystal's structure or ground state is in some doubt; see the notes after the results.", "values": {"mean_charges_e": {"C": 0.09, "H": 0.1, "O": -1.17, "Br": -0.08}, "charges_of_unlike_sites_e": {"C1": -0.05, "C2": -0.03, "C3": 1.05, "C4": -0.02, "C5": 0.03, "C6": 0.0, "C7": -0.03, "C8": -0.11, "C9": 0.01, "C10": 0.03}, "mean_basin_volumes_Å3": {"C": 9.8, "H": 6.3, "O": 18.6, "Br": 34.1}}, "structure": {"cell": {"a": 3.793, "b": 13.48, "c": 13.886, "beta": 96.49}, "sites": [["C", "4e", 0.0537, 0.093, 0.4665], ["C", "4e", 0.0547, 0.7487, 0.4692], ["C", "4e", 0.0877, 0.2016, 0.4479], ["C", "4e", 0.0816, 0.5804, 0.9439], ["C", "4e", 0.0979, 0.6487, 0.4529], ["C", "4e", 0.1371, 0.0143, 0.4088], ["C", "4e", 0.1472, 0.6787, 0.9039], ["C", "4e", 0.2374, 0.6223, 0.3679], ["C", "4e", 0.2777, 0.7068, 0.8188], ["C", "4e", 0.3239, 0.6922, 0.301], ["H", "4e", 0.0281, 0.5939, 0.5045], ["H", "4e", 0.2417, 0.0268, 0.3402], ["H", "4e", 0.3459, 0.6528, 0.7662], ["H", "4e", 0.434, 0.6698, 0.2357], ["O", "4e", 0.2136, 0.2399, 0.3802], ["Br", "4e", 0.3167, 0.0144, 0.8451]], "relaxed_in": "r²SCAN+rVV10", "starting_structure": "a measured one from the Crystallography Open Database"}, "ground_state": {"method": "r²SCAN+rVV10", "program": "our DFT code", "energy_above_hull_meV_per_atom": 255, "magnetic_order": "none"}, "notes_on_the_results": {"notes": ["The remaining notes are on the crystal's structure and ground state.", "Its volume ends 5% smaller than in the measured structure from which it began. The calculation leaves out thermal and zero-point expansion.", "In our tests on crystals of molecules, so narrow a gap in r²SCAN+rVV10 was typically 25 to 40% narrower than HSE06's, which may itself be too narrow."]}, "run_times": {"this_property": ["Our DFT code, r²SCAN+rVV10 single point with Bader charges (64 atoms, 56 k-points): 32 s on 16 vCPUs (Intel Xeon)."]}}